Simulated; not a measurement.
{"step": "SiCl4* → SiCl3* + Cl*", "face": "C49-TiSi₂(021)", "about": "Part of a network of reactions for the thermal atomic layer deposition of TiSi2 on itself. The slab was cut from the crystal at rev-vdW-DF2's lattice (a = 3.537, b = 13.585, c = 3.572 Å), and is 8.6 Å thick, with its lowest 56% of atoms held and Si outermost. In rev-vdW-DF2 it had the lowest surface energy, by only 0.1%, of 34 endings of 9 low-index faces that aren't polar, each in its smallest cell, at chemical potentials midway between those of the film's equilibria with its two neighbouring solids. In rev-vdW-DF2's tests of this slab with Cl, CO and an adatom, a finer k-mesh than the energies' moved an energy of adsorption by up to 0.010 eV (0.7%), a wider cell (where the site was the same) by 0.01 eV (0.8%), and more held layers by 0.04 eV (3.3%), where the percentages are of those energies' mean size. By rev-vdW-DF2's static energies this ending would take up more Si even at the film's Si-poor limit, so a lone fragment here binds to a face that would probably be partly covered. The solid TiSi2 of a cycle's reactions is the usual form, against which this one's static energy is -0.015 eV an atom in rev-vdW-DF2. The film is taken to be this form of the crystal, though it may grow in another, or be amorphous.", "method": "Plane-wave PAW DFT in our DFT code. rev-vdW-DF2 made the structures and vibrations, from starts that learned potentials proposed, and r²SCAN+rVV10, optB88-vdW and RPBE are single points on those structures. optB88-vdW is close kin to rev-vdW-DF2, so their agreement shows little, and RPBE has no dispersion, so it binds large fragments too weakly. A star marks what is adsorbed. Each fragment is alone in its cell on a clean face, where a film that grows is crowded and rough. Energies are electronic, with no zero-point energy unless they say so. The slab is Ti30Si60, with its lowest 50 atoms held, in a cell of 1.36 nm² by 27.5 Å, with a dipole correction. Its k-mesh is 2×2 shifted for structures and 3×3 for energies, which are extrapolated from a Gaussian smearing of 0.2 eV. Each energy had a search for lower electronic states. rev-vdW-DF2's also tested for a magnet, and the other methods have spin only where it found one. Wavenumbers are with the slab held still, so by the reduced mass the stretch of a bond to one of its atoms is too low, by up to about half where that atom is much the lighter. Reactants and products are each at their lowest found, and apart, from runs that aren't among those timed here. For a metal complex that any cycle doses, a whole silane, H2, O2, O3 and N2O, that is only among the forms in which it lands from the gas. Free molecules and solids were relaxed in rev-vdW-DF2 too, in cells and meshes of their own, and each method has one cutoff for them and the slab. Atoms count as bonded within 1.22 times the sum of their covalent radii plus 0.1 Å, and hollows of different stacking aren't told apart.", "search": "The learned potential PET-MAD began 18 scans and 40 guesses with the bonds half made, and refined the lowest, which it also tried at 24 other places. Another learned potential climbed from 32 copies of the lowest tops. DFT tried 2 of the lowest paths, and a lower one may exist. Moves between sites and conformers are taken to be faster than the step. One calculator jumped between all these structures, which is the likely cause of any warning on its trajectory's energy.", "known_errors": ["Against 15 barriers of small molecules on Ru, Rh, Ir and NiAl, derived from measurements (three are those of functionals that match molecular beams, one of them RPBE), the mean absolute error was 0.41 eV (46% of the mean size) in rev-vdW-DF2, 0.50 (55%) in r²SCAN+rVV10, 0.35 (39%) in optB88-vdW and 0.16 (18%) in RPBE. On average rev-vdW-DF2 put the 7 from the gas 0.56 eV (77%) too low, the 5 splittings on the surface 0.29 eV (31%) too low and the 3 recombinations 0.28 eV (22%) too high. In rev-vdW-DF2, 29 differences between them of over 0.2 eV (0.87 on average) were 58% off, and 86% had the right sign. So rev-vdW-DF2 missed our pass mark (0.2 eV and 25%, with differences under 50% off and 85% right in sign). RPBE met it. Trends between faces are barely tested. No measured case had a halogen, a precursor or a large ligand, or was on Mo or a silicide.", "A random 162 steps were searched again on PET-MAD alone, about three times as hard and from another seed. In rev-vdW-DF2 its top was over 0.1 eV lower (about 14% of a typical barrier) in 24, and that much higher in 11. Only 10 of the lower ones were converged saddles that lead to the products, and those were at most 0.5 eV lower.", "As a test of the program alone, VASP made r²SCAN+rVV10 single points on the same structures for 1099 steps of smaller fragments without spin. Its barriers differed from our DFT code's by a mean 0.004 eV (0.6% of their mean size), and by at most 0.03."], "outcome": "The top is a saddle that was converged on DFT's forces, with a negative curvature along its mode. DFT relaxations from its two sides gave the structures before and after it. Those could stop at 0.05 eV/Å, so either may be a shelf and no true minimum. It's the highest point of a path of several stages, not all of which DFT followed. The reactants are still whole on both sides of this saddle, so it only changes how they're bound. ", "top_above_the_reactants_eV": {"rev-vdW-DF2": 0.52, "r²SCAN+rVV10": 0.63, "optB88-vdW": 0.56, "RPBE": 0.99, "range": "0.47 eV, 70% of their mean size (0.11 eV without RPBE)"}, "top_above_the_free_molecule_eV": {"rev-vdW-DF2": 0.17, "r²SCAN+rVV10": 0.27, "optB88-vdW": 0.1, "RPBE": 1.18, "range": "1.08 eV, 251% of their mean size (0.17 eV without RPBE)", "signs": "agree"}, "reaction_energy_eV": {"rev-vdW-DF2": -1.21, "r²SCAN+rVV10": -1.3, "optB88-vdW": -1.15, "RPBE": -0.62, "range": "0.68 eV, 64% of their mean size (0.15 eV without RPBE)", "signs": "agree"}, "rates": {"about": "By transition-state theory, at kT/h over the highest in free energy of the top and the two sides, with no tunnelling, diffusion or count of equivalent paths. Where two fragments meet, a constant is per site, and is to be multiplied by both coverages. The adsorbate's atoms vibrate harmonically on a rigid slab, with imaginary modes and those under 50 cm⁻¹ raised to that, which understates the entropy of what is loosely bound.", "°C": [200, 300, 400], "forward": {"rev-vdW-DF2_zero_point_change_to_the_top_eV": -0.02, "rev-vdW-DF2_prefactor_over_the_top_at_300_°C_per_s": "1.4e+12", "log10_rate_constant_per_s": {"rev-vdW-DF2": [6.8, 7.8, 8.4], "r²SCAN+rVV10": [5.7, 6.8, 7.6], "optB88-vdW": [6.4, 7.5, 8.2], "RPBE": [1.8, 3.6, 4.9], "range": [5.0, 4.2, 3.5], "range_without_RPBE": [1.1, 1.0, 0.8]}}, "backward": {"rev-vdW-DF2_zero_point_change_to_the_top_eV": -0.01, "rev-vdW-DF2_prefactor_over_the_top_at_300_°C_per_s": "3.9e+12", "log10_rate_constant_per_s": {"rev-vdW-DF2": [-5.8, -2.6, -0.3], "r²SCAN+rVV10": [-7.8, -4.3, -1.8], "optB88-vdW": [-5.5, -2.4, -0.1], "RPBE": [-4.5, -1.5, 0.6], "range": [3.3, 2.8, 2.4], "range_without_RPBE": [2.3, 1.9, 1.7]}}, "from_the_gas": {"about": "Of an ideal gas that is trapped at every collision, and then either leaves or takes this step, on 15 sites a nm².", "collisions_per_site_and_s_at_10_Pa": [6200.0, 5600.0, 5200.0], "log10_chance_per_collision": {"rev-vdW-DF2": [-5.7, -5.2, -4.8], "r²SCAN+rVV10": [-6.8, -6.1, -5.6], "optB88-vdW": [-5.0, -4.6, -4.3], "RPBE": [-16.5, -14.1, -12.4], "range": [11.5, 9.5, 8.1], "range_without_RPBE": [1.8, 1.5, 1.3]}}}, "in_rev-vdW-DF2": {"apart": {"SiCl4*": "no bond to the slab", "Cl*": "Cl to 1 Si and 1 Ti", "SiCl3*": "Si to 1 Si"}, "along_the_path": {"before": {"eV_against_the_top_on_the_structures_mesh": -0.51, "parting_Cl1–Si2_Å": 2.04, "bonded": "no bond to the slab"}, "top": {"eV_against_the_top_on_the_structures_mesh": 0.0, "parting_Cl1–Si2_Å": 2.14, "bonded": "Cl to 1 Ti"}, "after": {"eV_against_the_top_on_the_structures_mesh": -0.66, "parting_Cl1–Si2_Å": 2.23, "bonded": "Cl to 1 Ti (×2); Si to 1 Si"}}, "at_the_top": {"bonds_to_the_slab_Å": {"Cl1–Ti(s)": [2.82]}, "own_bonds_Å": {"Cl1–Si2": 2.14, "Si2–Cl3": 2.08, "Si2–Cl4": 2.07, "Si2–Cl5": 2.07}, "bader_charge_e": -0.28, "bader_charges_e": {"Cl1": -0.74, "Si2": 2.63, "Cl3": -0.71, "Cl4": -0.73, "Cl5": -0.73}, "work_function_eV": {"clean": 4.95, "with_it": 5.24}, "d_band_centre_of_the_bonded_atoms_when_clean_eV": 1.01, "largest_move_of_a_slab_atom_Å": 0.14, "wavenumbers_cm-1": "99i 25 35 40 61 74 118 142 162 204 223 322 467 509 540", "structure_Å": "Cl1 0.00 0.00 1.89; Si2 -1.32 -1.52 2.63; Cl3 -0.96 -1.10 4.63; Cl4 -0.74 -3.50 2.55; Cl5 -3.37 -1.23 2.55; Ti(s) 0.20 0.23 -0.91"}}, "notes": ["SiCl4* is taken as it lands from the gas, with no full bond from its Si to the slab. A form with one may be much lower, and may be the one in which it lands on another face.", "In RPBE the reactant lies above the free molecule at this structure, so that method's rates here mean little."], "run_times": ["a search for a fragment's poses with the learned potential PET-MAD (95 atoms): 392 s on 16 vCPUs (AMD EPYC).", "a search for a step's saddles with the learned potential PET-MAD (95 atoms): 1,162 s on 16 vCPUs (Intel Xeon).", "rev-vdW-DF2 search for a saddle and its ends in our DFT code, with the learned potential PET-MAD choosing the steps (95 atoms): 5,487 s on 16 vCPUs (AMD EPYC).", "rev-vdW-DF2 relaxation of a slab in our DFT code (90 atoms): 52 s on 16 vCPUs (Intel Xeon).", "rev-vdW-DF2 single point on a slab in our DFT code, with a search for lower electronic states, 3 runs (90 to 95 atoms): 22 to 607 s each on 16 vCPUs (AMD EPYC, Intel Xeon).", "r²SCAN+rVV10 single point on a slab in our DFT code, with a search for lower electronic states, 2 runs (90 to 95 atoms): 124 to 339 s each on 16 vCPUs (AMD EPYC, Intel Xeon).", "optB88-vdW single point on a slab in our DFT code, with a search for lower electronic states, 2 runs (90 to 95 atoms): 68 to 125 s each on 16 vCPUs (Intel Xeon).", "RPBE single point on a slab in our DFT code, with a search for lower electronic states, 2 runs (90 to 95 atoms): 38 to 65 s each on 16 vCPUs (AMD EPYC, Intel Xeon).", "searches for saddles and their ends with a learned potential, and not DFT (95 atoms): 12 s on one shared H100.", "rev-vdW-DF2 force constants of an adsorbate by finite differences in our DFT code (95 atoms): 587 s on 16 vCPUs (Intel Xeon)."]}